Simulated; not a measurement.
{"formula": "Tl2SnVBr6", "space_group": "P2_1/c", "property": "orbital make-up of the electronic states", "method": {"name": "r²SCAN+U+rVV10 (U = 1 eV on V), with Löwdin's projections of the states", "program": "our DFT code", "known_error": "In our tests on eleven compounds of Cr to Ni, VASP's U, which acts on other orbitals than our DFT code's, gave the d states 1 to 9 points more of the valence edge, in one made the lowest empty state another band's, and moved the d states' centre up by up to 0.4 eV and the anion's p down by up to 0.6 in the five where those were compared, while another choice of orbitals often changes a share by 10 to 60% of itself."}, "notes": ["Our DFT code projects the states on free atoms' orbitals, made orthogonal by Löwdin's method, and our own script averages over energy, so counts and shares are approximate.", "A shell's centre is the mean energy of the middle 80% of its filled states, over all its element's atoms, and its marks are the means around their 10% and 90% points. Its count includes its share of the bonds, so a formally empty shell has one too.", "Energies are from the valence-band top, and states are counted down to −17 eV. A shell may have gaps between its marks, so its centre is a mean and needn't be a level. Weight in a distant band can pull a mark far out, and the centre too.", "The U lowers the filled states of the shell that it acts on and raises the empty ones, so these figures depend on its size.", "The shares of the highest filled and the lowest empty state are means over any states that are degenerate with them. Those within 0.3 eV can differ, since a flatter band nearby can outweigh that state.", "The rest of the states lies in shells that aren't named, such as most elements' outer s, or in no orbital, as between the atoms. Most metals' empty p shells aren't projected on, so their neighbours' counts and shares take in part of that weight.", "These states are calculated without spin–orbit coupling, which would split Br 4p, Sn 5p and Tl 6p.", "The remaining notes are on the crystal's structure and ground state.", "In our tests on five chlorides and bromides, the gap in r²SCAN with a U was up to 1.5 eV too narrow.", "r²SCAN+U+rVV10 can choose the wrong magnetic order, or give one to a crystal that really has none."], "caution": "The crystal's structure or ground state is in some doubt; see the notes after the results.", "values": {"filled_shells": {"Tl 6s": {"electrons_per_atom": 2.0, "centre_eV": -4.26, "lower_mark_eV": -5.5, "upper_mark_eV": -1.4}, "Tl 6p": {"electrons_per_atom": 0.8, "centre_eV": null, "lower_mark_eV": null, "upper_mark_eV": -2.0}, "Sn 5s": {"electrons_per_atom": 1.9, "centre_eV": -5.51, "lower_mark_eV": -7.7, "upper_mark_eV": -0.9}, "Sn 5p": {"electrons_per_atom": 1.4, "centre_eV": null, "lower_mark_eV": null, "upper_mark_eV": -2.5}, "V 3d": {"electrons_per_atom": 3.6, "centre_eV": -0.92, "lower_mark_eV": -3.5, "upper_mark_eV": -0.2}, "Br 4p": {"electrons_per_atom": 5.4, "centre_eV": -2.8, "lower_mark_eV": -4.6, "upper_mark_eV": -1.5}}, "shares_within_0.3_eV_of_the_valence_band_top_percent": {"V 3d": 76, "Br 4p": 18, "Sn 5s": 1, "Tl 6s": 1, "Tl 6p": 1, "Sn 5p": 1, "the rest": 1}, "shares_within_0.3_eV_of_the_conduction_band_bottom_percent": {"V 3d": 44, "Sn 5p": 33, "Br 4p": 7, "Tl 6p": 5, "the rest": 10}, "shares_of_the_highest_filled_state_percent": {"V 3d": 67, "Br 4p": 25, "Sn 5s": 5, "Tl 6s": 1, "Tl 6p": 1, "the rest": 1}, "shares_of_the_lowest_empty_state_percent": {"V 3d": 49, "Sn 5p": 30, "Tl 6p": 7, "Br 4p": 5, "Tl 6s": 1, "the rest": 8}}, "structure": {"cell": {"a": 7.225, "b": 7.912, "c": 13.037, "beta": 124.07}, "sites": [["Tl", "4e", 0.2897, 0.0902, 0.7519], ["Sn", "2a", 0, 0, 0], ["V", "2d", 0.5, 0, 0.5], ["Br", "4e", 0.163, 0.0143, 0.2634], ["Br", "4e", 0.235, 0.6736, 0.0436], ["Br", "4e", 0.3795, 0.206, 0.0453]], "relaxed_in": "r²SCAN+U+rVV10 (U = 1 eV on V)", "starting_structure": "a calculated one from the Alexandria database"}, "ground_state": {"method": "r²SCAN+U+rVV10", "program": "our DFT code", "energy_above_hull_meV_per_atom": 41, "magnetic_order": "antiferromagnetic", "kind_of_order_is_decided_in_this_method": false}, "notes_on_the_results": {"notes": ["Part of Tl 6p lies far down, among the s bands, which pull its lower mark down to −15.2 eV, and can pull its centre too, which comes out at −5.20 eV, so neither is given as a value.", "Part of Sn 5p lies far down, among the s bands, which pull its lower mark down to −15.0 eV, and can pull its centre too, which comes out at −5.13 eV, so neither is given as a value.", "The remaining notes are on the crystal's structure and ground state.", "The magnetic order is undecided, since the lowest states are too close to rank with confidence. The spins lie 7.2 Å or more apart and hardly couple, so they would be paramagnetic at all but the lowest temperatures."]}, "run_times": {"this_property": ["Our DFT code, r²SCAN+U+rVV10 single point with density of states (20 atoms, 48 k-points, 336-point k-mesh for the density of states, spin-polarised): 14 min on 16 vCPUs (Intel Xeon)."]}}